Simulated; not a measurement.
{"formula": "SrRh2Si", "space_group": "P6_3/mmc", "property": "relaxed structure and formation energy", "method": {"name": "r²SCAN", "program": "dft", "known_error": "On alloys and other crystals with few anions or none in our tests, it missed measured formation enthalpies by 0.05 eV per atom and volumes by 1.5% on average. Its competing phases and elements may have used any of our builds. Put on one zero, their energies agreed within 0.13 meV per atom in nine of ten, but about one magnetic run in fifty ended in another state."}, "notes": ["A learned potential took the relaxation's first steps, and DFT finished it. No distortion of lower symmetry was looked for, except any that an order of spins or orbitals brings, so the crystal may be unstable against one.", "The hull is built from a list of measured and predicted phases of these elements, in the same method. Most of those were relaxed by a learned potential and then loosely by DFT, which in a few left the potential's cell as it was.", "In our tests the cohesive energies of 22 transition metals missed by 0.4 eV per atom on average, and a compound carries its elements' errors in proportion.", "The states at the Fermi level are averaged over about 0.1 eV.", "A label such as Sr1 counts that element's sites, in the structure's order.", "The formation energy is relative to fcc Sr (ferromagnetic in r²SCAN, unlike the real metal; the moments lower that metal by about 8 meV per Sr atom), fcc Rh and diamond Si.", "Our list of phases has no other structure of this formula, so none was compared."], "structure": {"cell": {"a": 5.738, "c": 14.96}, "sites": [["Sr", "2c", "1/3", "2/3", 0.25], ["Sr", "4f", "1/3", "2/3", 0.0389], ["Rh", "12k", 0.1631, 0.3262, 0.6368], ["Si", "2a", 0, 0, 0], ["Si", "2b", 0, 0, 0.25], ["Si", "2d", "1/3", "2/3", 0.75]], "relaxed_in": "r²SCAN", "before_relaxation": {"source": "a guess, made by putting other elements into another crystal's structure, and relaxing or resizing it with learned potentials", "space_group": "P6_3/mmc", "cell": {"a": 5.726, "c": 14.982}, "sites": [["Sr", "2c", "1/3", "2/3", 0.25], ["Sr", "4f", "1/3", "2/3", 0.0379], ["Rh", "12k", 0.1634, 0.3268, 0.6361], ["Si", "2a", 0, 0, 0], ["Si", "2b", 0, 0, 0.25], ["Si", "2d", "1/3", "2/3", 0.75]]}}, "values": {"formation_energy_eV_per_atom": -0.77, "energy_above_hull_meV_per_atom": 10, "cohesive_energy_eV_per_atom": 5.11, "band_gap_eV": 0.0, "states_at_fermi_level_per_eV_per_atom": 0.44, "unenhanced_sommerfeld_coefficient_mJ_per_K2_per_mol_of_atoms": 1.04, "density_g_per_cm3": 7.51, "volume_Å3_per_atom": 17.78, "magnetic_order": "none", "dimensions_of_bonding": 3, "is_polar": false, "nearest_neighbours_Å": {"Rh–Si": 2.34, "Sr–Rh": 3.13, "Sr–Sr": 3.16}, "neighbours": {"Sr1": "2 Sr at 3.16 Å, 6 Si at 3.31 Å and 12 Rh at 3.33 Å", "Sr2": "9 Rh (3 at 3.13 and 6 at 3.22 Å), 4 Sr (1 at 3.16 and 3 at 3.51 Å) and 3 Si at 3.36 Å", "Rh": "3 Si (1 at 2.34, 1 at 2.39 and 1 at 2.61 Å), 4 Rh (2 at 2.81 and 2 at 2.93 Å) and 5 Sr (1 at 3.13, 2 at 3.22 and 2 at 3.33 Å)", "Si1": "6 Rh at 2.61 Å and 6 Sr at 3.36 Å", "Si2": "6 Rh at 2.34 Å, 3 Sr at 3.31 Å and 3 Si at 3.31 Å", "Si3": "6 Rh at 2.39 Å, 3 Sr at 3.31 Å and 3 Si at 3.31 Å"}, "lowest_mixture_of_other_formulas": [{"formula": "SrRh3Si2", "space_group": "Imma", "share_of_atoms": 0.609, "formation_energy_eV_per_atom": -0.954, "structure_is_from": "our own calculations"}, {"formula": "Sr3Rh7Si2", "space_group": "R-3m", "share_of_atoms": 0.281, "formation_energy_eV_per_atom": -0.629, "structure_is_by_analogy": true}, {"formula": "Sr5Rh2", "space_group": "C2/c", "share_of_atoms": 0.109, "formation_energy_eV_per_atom": -0.195, "structure_is_from": "Alexandria"}], "energy_above_that_mixture_meV_per_atom": 10}, "notes_on_the_results": {"notes": ["The relaxed crystal is itself among the listed phases, one built by analogy with a form of CaRh₂Si.", "No lower state came from starting with parallel spins."]}, "run_times": {"relaxation_and_ground_state": ["The learned potential PET-MAD, first guess at the structure, which DFT may not use (24 atoms): 11 s on 4 vCPUs (AMD EPYC).", "r²SCAN single point, 2 runs (24 atoms): 18 s (32 k-points, spin-polarised) and 21 s (108 k-points, light settings) on 4 vCPUs.", "r²SCAN single point, 3 runs (24 atoms): from 8 s (108 k-points, spin-polarised, light settings) to 15 s (324 k-points) on 16 vCPUs (Intel Xeon), summing to 36 s.", "r²SCAN relaxation (24 atoms, 147 k-points, 5 steps): 46 s on 16 vCPUs (Intel Xeon).", "r²SCAN single point with band energies (24 atoms, 147 k-points, bands at 71 k-points): 23 s on 16 vCPUs (Intel Xeon).", "Together these used 31 vCPU-minutes."]}}